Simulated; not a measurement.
{"formula": "KEuO2", "space_group": "P6_3/mmc", "property": "band gap", "method": {"name": "HSE06, without phonons or spin–orbit coupling", "program": "dft", "known_error": "We have no test on trivalent europium, whose empty 4f level may set the gap, and in our tests on three chalcogenides of divalent europium, whose gaps start from 4f levels, HSE06 was 1 to 1.5 eV narrower than the measured gap."}, "notes": ["The least direct gap is taken within one spin.", "HSE06 with spin–orbit coupling isn't set up here for magnets.", "Spin–orbit coupling, which is left out, splits a partly filled f shell, and may change this gap markedly.", "The remaining notes are on the crystal's structure and ground state.", "r²SCAN puts Eu's filled 4f levels too high, which narrows the gap of a compound of divalent Eu or closes it, and its volume can be 5% too small. It also binds trivalent Eu too weakly, by about 0.6 eV for each Eu atom beyond its usual error, in our test against measurement.", "r²SCAN can choose the wrong magnetic order, or give one to a crystal that really has none."], "caution": "The crystal's structure or ground state is in some doubt; see the notes after the results.", "values": {"band_gap_eV": 3.28, "gap_type": "indirect", "valence_top_at": "Γ", "conduction_bottom_at": "M", "least_direct_gap_eV": 3.59, "least_direct_gap_at": "Γ", "band_gap_with_spin_orbit_eV": null}, "structure": {"cell": {"a": 3.549, "c": 12.37}, "sites": [["K", "2c", "1/3", "2/3", 0.25], ["Eu", "2a", 0, 0, 0], ["O", "4f", "1/3", "2/3", 0.5939]], "relaxed_in": "r²SCAN", "starting_structure": "a guess, made by putting other elements into another crystal's structure, and relaxing or resizing it with learned potentials"}, "ground_state": {"method": "r²SCAN", "program": "dft", "energy_above_hull_meV_per_atom": 5, "band_gap_eV": 0.25, "magnetic_order": "ferromagnetic", "kind_of_order_is_decided_in_this_method": false}, "notes_on_the_results": {"notes": ["Both edges belong to the majority spin.", "The remaining notes are on the crystal's structure and ground state.", "The crystal lies 5 meV per atom above another structure of this formula, one from the Materials Project in space group R-3m.", "Its Eu has a moment of about 6 μB, which marks it as trivalent, or nearly so. The real trivalent ion has no moment in its ground state, since its orbital moment, which is left out here, cancels its spin. r²SCAN also puts its one empty majority-spin 4f level at or just above the Fermi level, which closes any real gap or makes it far too narrow.", "The magnetic order is undecided, since the lowest states are too close to rank with confidence."]}, "run_times": {"this_property": ["HSE06 single point with band energies (8 atoms, 72 k-points, bands at 1 k-point, spin-polarised): 17 s on 16 vCPUs (AMD EPYC)."]}}